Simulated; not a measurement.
{"formula": "BaCdO2", "space_group": "Pnma", "property": "refractive index and optical absorption", "method": {"name": "r²SCAN by independent particles, moved to HSE06's gap, without excitons, local fields, phonons or spin–orbit coupling", "program": "dft", "known_error": "In our tests on 54 crystals with direct gaps over 1.2 eV, it missed the refractive index measured below the gap by 3% on average, while Abbe numbers were about a quarter too high, and absorption near the edge was often only half the measured."}, "notes": ["The onsets share the error of HSE06's gap. In our tests on 31 oxides and halides of Zn, Cd, Ga, In, Ge, Sn or Sb, HSE06's gap was nearly always narrower than the measured one, by 0.55 eV on average.", "The remaining notes are on the crystal's structure and ground state.", "The gap of an oxide of Zn, Cd, In or tetravalent Sn in r²SCAN is often half the real one."], "structure": {"cell": {"a": 6.162, "b": 3.67, "c": 11.968}, "sites": [["Ba", "4c", 0.1024, 0.25, 0.1425], ["Cd", "4c", 0.4072, 0.25, 0.8931], ["O", "4c", 0.1451, 0.25, 0.749], ["O", "4c", 0.2192, 0.25, 0.4819]], "relaxed_in": "r²SCAN", "starting_structure": "a measured one from the Crystallography Open Database"}, "values": {"refractive_index_at_long_wavelengths": 2.09, "electronic_permittivity": 4.35, "refractive_index_at_589_nm": 2.18, "refractive_index_at_589_nm_by_polarisation": {"along a": 2.19, "along b": 2.17, "along c": 2.18}, "birefringence_at_long_wavelengths": 0.021, "birefringence_at_589_nm": 0.02, "abbe_number": null, "onset_of_direct_absorption_at_1_per_μm_eV": 2.74, "onset_above_band_gap_eV": 0.48, "onset_of_direct_absorption_at_10_per_μm_eV": 3.69, "direct_absorption_at_589_nm_per_μm": 0, "efficiency_of_an_ideal_solar_cell_0.5_μm_thick_by_direct_absorption_percent": 6.8}, "ground_state": {"method": "r²SCAN", "program": "dft", "energy_above_hull_meV_per_atom": 0, "magnetic_order": "none"}, "notes_on_the_results": {"notes": ["Every transition is moved up by 0.81 eV, which makes the least direct gap 2.37 eV, as in HSE06. The band gap in HSE06 is 2.26 eV, and without phonons nothing is absorbed between the two.", "The transition across r²SCAN's least direct gap, at Γ, is forbidden or nearly so: its Kane energy 2|p|²/m is under 0.01 eV. The first transition at that point whose mean Kane energy is 1 eV or more lies 0.38 eV higher.", "Direct absorption that is under 1 per μm, but can still matter in a thick piece, begins at the least direct gap of 2.37 eV.", "Some polarisation reaches 1 per μm at 2.69 eV, and at 3.03 eV all of them do, a spread of 0.34 eV. By axis, it is first reached at 2.69 eV along a, 2.75 eV along b and 3.03 eV along c.", "Up to 9 eV, the mean ε₂, smoothed, has peaks of 3.7 at 6.6 eV and 3.9 at 8.7 eV.", "The mean index rises by 0.0996 from 656 to 486 nm, for an Abbe number of 11.8, which doesn't count, since the crystal absorbs at or near those wavelengths.", "Sunlight (AM1.5G) offers 9.6 mA/cm² above the band gap of 2.26 eV, of which a film 500 nm thick on a mirror, with no reflection at its front, absorbs 3.8 by direct transitions. With only the radiative loss of a perfect absorber with that gap, a film's efficiency would be 6.8%."]}, "run_times": {"this_property": ["HSE06 single point with band energies (16 atoms, 64 k-points, bands at 1 k-point): 45 s on 16 vCPUs (AMD EPYC).", "r²SCAN single point with independent-particle optics, 2 runs (16 atoms, 64 k-points): 18 s (1 k-point for the optics, 45 empty bands) and 13 min (75 empty bands) on 4 vCPUs (AMD EPYC).", "Together these used 67 vCPU-minutes."]}}